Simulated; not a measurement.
{"material": "MoIr3", "structure_type": "space group P6_3/mmc", "space_group": "P6_3/mmc (194)", "method": "Plane-wave PAW DFT, on a perfect, fully ordered crystal. r²SCAN, PBEsol and RPBE each relaxed it at 0 K within its space group, and searched its primitive cell for a lower electronic or magnetic state. Each keeps its own lattice. The main method is r²SCAN, whose lattice and moments any further method takes, with no such search. Spin–orbit coupling is left out unless it's named. The linearised Boltzmann equation was solved with harmonic phonons and their couplings from density-functional perturbation theory. It leaves out thermal expansion, anharmonicity, defects, and scattering by other electrons or by spins. A mean resistivity is that of the mean conductivity. A mean free path is the Fermi surface's ρλ over the resistivity, unless it's weighted by the current.", "lab_check": "This method missed its lab check. At room temperature the main method differed from the measured phonon-limited resistivities of 10 compounds by a factor of 1.6 on average (7 too low). Studies of one compound can differ by 70%. It differed from 16 less certain values, most of which include defects' resistance, by a factor of 1.9 on average (15 too low).", "conventional_cell_by_method": {"r²SCAN": {"a_A": 5.5031, "c_A": 4.3884}, "PBEsol": {"a_A": 5.4799, "c_A": 4.3706}, "RPBE": {"a_A": 5.5586, "c_A": 4.4307}}, "primitive_cell_in_r²SCAN": {"vectors_A": [[5.5031, 0.0, 0.0], [-2.7516, 4.7659, 0.0], [0.0, 0.0, 4.3884]], "fractional_sites": [["Mo", 0.3333, 0.6667, 0.25], ["Mo", 0.6667, 0.3333, 0.75], ["Ir", 0.8337, 0.6674, 0.25], ["Ir", 0.3326, 0.1663, 0.25], ["Ir", 0.8337, 0.1663, 0.25], ["Ir", 0.1663, 0.3326, 0.75], ["Ir", 0.6674, 0.8337, 0.75], ["Ir", 0.1663, 0.8337, 0.75]]}, "by_method": {"r²SCAN": {"resistivity_uohm_cm": {"295 K": {"along a": 14.9, "along c": 14.3, "mean": 14.7}, "373 K": {"along a": 19.2, "along c": 18.4, "mean": 18.9}, "673 K": {"along a": 35.6, "along c": 34.0, "mean": 35.1}}, "at_295_K": {"mean_free_path_nm": {"along a": 6.46, "along c": 5.89}, "current_weighted_mean_free_path_nm": {"along a": 7.52, "along c": 7.31}}, "on_the_0_K_Fermi_surface": {"electron_phonon_coupling": 0.405, "transport_coupling": {"along a": 0.409, "along c": 0.423}, "log_mean_phonon_meV": 18.8, "squared_plasma_energy_eV2": {"along a": 30.1, "along c": 32.1}}}, "PBEsol": {"resistivity_uohm_cm": {"295 K": {"along a": 13.5, "along c": 13.2, "mean": 13.4}, "373 K": {"along a": 17.5, "along c": 17.0, "mean": 17.3}, "673 K": {"along a": 32.5, "along c": 31.3, "mean": 32.1}}, "at_295_K": {"mean_free_path_nm": {"along a": 7.0, "along c": 6.35}, "current_weighted_mean_free_path_nm": {"along a": 8.03, "along c": 7.8}}, "on_the_0_K_Fermi_surface": {"electron_phonon_coupling": 0.369, "transport_coupling": {"along a": 0.372, "along c": 0.383}, "log_mean_phonon_meV": 19.3, "squared_plasma_energy_eV2": {"along a": 30.0, "along c": 31.5}}}, "RPBE": {"resistivity_uohm_cm": {"295 K": {"along a": 15.9, "along c": 15.4, "mean": 15.7}, "373 K": {"along a": 20.4, "along c": 19.7, "mean": 20.2}, "673 K": {"along a": 37.8, "along c": 36.4, "mean": 37.3}}, "at_295_K": {"mean_free_path_nm": {"along a": 6.14, "along c": 5.6}, "current_weighted_mean_free_path_nm": {"along a": 7.15, "along c": 6.94}}, "on_the_0_K_Fermi_surface": {"electron_phonon_coupling": 0.395, "transport_coupling": {"along a": 0.398, "along c": 0.411}, "log_mean_phonon_meV": 17.9, "squared_plasma_energy_eV2": {"along a": 27.5, "along c": 29.0}}}, "r²SCAN with spin–orbit coupling": {"resistivity_uohm_cm": {"295 K": {"along a": 17.7, "along c": 16.5, "mean": 17.3}, "373 K": {"along a": 22.9, "along c": 21.3, "mean": 22.3}, "673 K": {"along a": 42.5, "along c": 39.6, "mean": 41.5}}, "at_295_K": {"mean_free_path_nm": {"along a": 5.83, "along c": 5.34}, "current_weighted_mean_free_path_nm": {"along a": 6.45, "along c": 6.35}}, "on_the_0_K_Fermi_surface": {"electron_phonon_coupling": 0.4, "transport_coupling": {"along a": 0.404, "along c": 0.422}, "log_mean_phonon_meV": 18.8, "squared_plasma_energy_eV2": {"along a": 25.6, "along c": 28.3}}}}, "mean_resistivity_at_295_K": {"range_across_methods_as_percent_of_their_mean": 25.0, "over_copper's_in_the_same_functional": {"r²SCAN": 8.85, "PBEsol": 8.27, "RPBE": 8.41, "r²SCAN with spin–orbit coupling": 10.4}}, "convergence_in_r²SCAN_at_295_K": {"meshes": {"electrons": [12, 12, 12], "phonons": [3, 3, 3], "scattering": [12, 12, 12]}, "compared_with": "only a scattering mesh of half the divisions", "largest_change_of_the_resistivity_along_an_axis_percent": 0.0}, "run_times": ["r²SCAN relaxation of the crystal, with a search for lower electronic states, in the DFT code (8 atoms): 154 s on 32 vCPUs (Intel Xeon).", "PBEsol relaxation of the crystal, with a search for lower electronic states, in the DFT code (8 atoms): 151 s on 32 vCPUs (Intel Xeon).", "RPBE relaxation of the crystal, with a search for lower electronic states, in the DFT code (8 atoms): 88 s on 32 vCPUs (Intel Xeon).", "r²SCAN phonons and phonon-limited resistivity, in the DFT code, 2 runs (8 atoms): 1,253 to 2,015 s each on 32 vCPUs (AMD EPYC, AMD EPYC 9755).", "PBEsol phonons and phonon-limited resistivity, in the DFT code, 2 runs (8 atoms): 673 to 976 s each on 32 vCPUs (AMD EPYC, Intel Xeon).", "RPBE phonons and phonon-limited resistivity, in the DFT code, 2 runs (8 atoms): 1,051 to 1,414 s each on 32 vCPUs (Intel Xeon).", "r²SCAN with spin–orbit coupling phonons and phonon-limited resistivity, in the DFT code, 2 runs (8 atoms): 9,597 to 15,678 s each on 32 vCPUs (AMD EPYC, Intel Xeon)."]}